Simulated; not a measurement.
{"formula": "Dy5Tl3", "space_group": "I4/mcm", "property": "orbital make-up of the electronic states", "method": {"name": "r²SCAN, with Löwdin's projections of the states", "program": "our DFT code", "known_error": "In our tests on 61 crystals, our DFT code and VASP agreed within 0.05 eV on a centre and 1 point on a share nine times in ten, but another choice of orbitals often changes a share by 10 to 60% of itself, and typically moves a centre by 0.1 eV, or by 0.3 for an early metal's d and 0.7 for a metal's p."}, "notes": ["Our DFT code projects the states on free atoms' orbitals, made orthogonal by Löwdin's method, and our own script averages over energy, so counts and shares are approximate.", "A shell's centre is the mean energy of the middle 80% of its filled states, over all its element's atoms, and its marks are the means around their 10% and 90% points. Its count includes its share of the bonds, so a formally empty shell has one too.", "Energies are from the Fermi level, and states are counted down to −17 eV. A shell may have gaps between its marks, so its centre is a mean and needn't be a level. Weight in a distant band can pull a mark far out, and the centre too.", "Densities of states are of both spins, and are converged to about 5%, except beside narrow peaks and in dips. Those at the Fermi level are averaged over about 0.1 eV, so beside a steep edge they take in its tail.", "The rest of the states lies in shells that aren't named, such as most elements' outer s, or in no orbital, as between the atoms. Most metals' empty p shells aren't projected on, so their neighbours' counts and shares take in part of that weight.", "The d shell of Dy is wide enough to take in part of the neighbours' states, so its weight in the filled states and at the Fermi level can be too high.", "These states are calculated without spin–orbit coupling, which would split Tl 6p.", "The remaining notes are on the crystal's structure and ground state.", "Dy is calculated as trivalent, with its 4f electrons held in the core, so their moment and levels are left out. Its PAW file is pslibrary's, regenerated with an added f projector that was set by agreement with VASP.", "The ground state's values with spin–orbit coupling are our DFT code's without it, plus the changes that VASP finds in r²SCAN, since our DFT code can't add it with our PAW files that hold 4f electrons in the core."], "structure": {"cell": {"a": 8.013, "c": 14.272}, "sites": [["Dy", "4c", 0, 0, 0], ["Dy", "16l", 0.1615, 0.6615, 0.1508], ["Tl", "4a", 0, 0, 0.25], ["Tl", "8h", 0.3656, 0.8656, 0]], "relaxed_in": "r²SCAN", "starting_structure": "a calculated one from the Materials Project"}, "values": {"filled_shells": {"Dy 5d": {"electrons_per_atom": 1.9, "centre_eV": -1.59, "lower_mark_eV": -6.0, "upper_mark_eV": -0.3}, "Tl 6s": {"electrons_per_atom": 1.3, "centre_eV": -6.99, "lower_mark_eV": -8.2, "upper_mark_eV": -4.8}, "Tl 6p": {"electrons_per_atom": 2.6, "centre_eV": -1.67, "lower_mark_eV": -4.0, "upper_mark_eV": -0.5}}, "states_at_the_fermi_level_per_eV_per_atom": 0.54, "mean_states_per_eV_per_atom_in_ranges_from_the_fermi_level": {"−1.5 to 0 eV": 0.88, "−0.3 to 0 eV": 0.6, "0 to 0.3 eV": 0.88, "0 to 1.5 eV": 0.95}, "shares_at_the_fermi_level_percent": {"Dy 5d": 77, "Tl 6p": 15, "Tl 6s": 1, "the rest": 7}, "states_at_the_fermi_level_per_eV_per_atom_of_its_element": {"Dy 5d": 0.66, "Tl 6s": 0.013, "Tl 6p": 0.22}}, "ground_state": {"method": "r²SCAN", "program": "our DFT code", "energy_above_hull_meV_per_atom": 31, "magnetic_order_without_4f_moments": "none"}, "notes_on_the_results": {"notes": ["Within 1.5 eV of the Fermi level the density of states, per eV and atom and averaged over about 0.1 eV, is highest (1.42) at +0.45 eV. It stays above half of that from +0.08 to +1.28 eV. Within 1.5 eV of the Fermi level it is lowest (0.31) at the upper end of that range.", "The remaining notes are on the crystal's structure and ground state.", "Another structure of this formula, one built by analogy with a form of Sc₅Ga₃, in space group P-1, lies 21 meV per atom below the crystal.", "Its lanthanide's own metal may have a lower magnetic order or stacking than we have counted, which could raise the energy above the hull slightly.", "In r²SCAN the crystal came out without moments, but a metal with much Dy can have a lower state with weak 5d moments, as the element has. Its formation energy, and any height above the hull, would then be slightly too high."]}, "run_times": {"this_property": ["Our DFT code, r²SCAN single point with density of states (16 atoms, 5×5×5 k-mesh, 10×10×10 k-mesh for the density of states): 45 s on 16 vCPUs (AMD EPYC)."]}}